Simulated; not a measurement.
{"defect": "a vacancy of O", "passivant": "2 H", "place": "0.8 Å into the amorphous Al₂O₃ from interface 1, the Ga face, (0001), of Al₀.₂₅Ga₀.₇₅N under Al₂O₃", "stack": "Al₂O₃ on Al₀.₂₅Ga₀.₇₅N(0001)", "series": ["the passivants of one O vacancy (at O161, a vacancy of O) in a stack of Al₂O₃ on Al₀.₂₅Ga₀.₇₅N(0001), by the passivant"], "model": "The clean cell has 285 atoms and is 11.5 × 11.5 Å in the plane. It repeats 13 Å of Al₀.₂₅Ga₀.₇₅N and 11 Å of amorphous Al₂O₃, with no vacuum. The cell is a periodic stack of 13 Å of Al₀.₂₅Ga₀.₇₅N(0001), at GaN's r²SCAN lattice in the plane, and 11 Å of amorphous Al₂O₃, of about 3.2 g/cm³. The alloy's Al atoms lie at random, while its band edges are those of an ordered crystal. The channel's two faces have 12 N–Al, 10 Ga–O, 4 Al–O, 3 N–H and 1 Ga–H bonds. The film has just enough oxygen to close every shell. The learned potentials NEP89 and PET-MAD melted the film and cooled it over about 110 ps, with restraints that kept the faces' chosen bonds, the layers and a small dipole, and hindered its crystallising. It was chosen from several such quenches for a clean gap and a weak field in the channel, in r²SCAN, as Al₂O₃ on GaN(0001), whose elements were then changed. r²SCAN made and undid 24 defects in it, to let it settle, and relaxed its atoms and its period. A real interface has many local structures, and this is only one model. The disorder of so small a cell leaves a built-in field of about 0.6 V/nm in the film, in HSE06, which shifts its levels with depth. The Al₂O₃ has partly ordered, following the crystal, with its O in five planes, so it is no true glass, though its band edges are taken as the glass's.", "method": "Plane-wave PAW DFT in our DFT code, with waves that fade out about a cutoff of 510 eV and end at 561, the one k-point (¼, ¼, ¼) and 0.01 eV of Gaussian smearing. The meta-GGA r²SCAN and the screened hybrid HSE06 each relaxed all the atoms, at a fixed lattice. The learned potential PET-MAD, which knows no charge, relaxed 50 starts of the bare defect and 104 with the passivant, and proposed their forms. Rough neutral single points, and then the relaxed states' orbitals, suggested which charges could be stable with the Fermi level between about -0.3 and 5.1 eV on HSE06's scale below. No charge past ±4 was tried, nor past ±2 in a cell that differs from the clean one only by an O atom or an added H. r²SCAN relaxed the likeliest forms, and any that were built by rule, with the charge +2, +1 or 0 when bare and +4, +3, +2, +1, 0 or −1 with the passivant. In each charge that the bare defect or the passivated one held, it also relaxed any new form among the lowest two that another learned potential found from those forms and 32 or more distortions. For the bare and the passivated defect that search had two rounds, whose starts and forms are counted together, repeats included. The second had more and other distortions, and handed up to twice as many forms to r²SCAN. At the last, the search also started from lower forms that another search, or a reaction's path, had reached with the same atoms. At the last, one or more charges were also relaxed from the next charge's atoms. In the end, in the model of the images, one Gaussian and its dipole were replaced, unless that gave a lower energy, by three Gaussian charges of either sign, at the defect's centre and 4 Å above and below it, which add up to its own and are fitted to the far atoms' potential. The forms were then ranked again. HSE06 relaxed the lowest of them, and further starts. Each charge's lowest state was then solved again with a free spin and a search for lower electronic states. A charge counts only if it stays at the defect, and its periodic images are removed by this study's own solution of Komsa and Pasquarello's model for layered dielectrics. The single points are only of the charges that HSE06 holds. So small a cell can't show a shallow level. A layer's band edges are calculated apart, in the same functional on a k-mesh, and lined up by the potential at its inner atoms. They are the bulk material's, and lack a thin layer's confinement, though a monolayer's are those of the lone sheet. A crystal's have r²SCAN's shift from spin–orbit coupling, which nothing else has, and a glass's lie in the tails of its bands. No energy has vibrations or temperature.", "known_errors": "Against 10 measured activation energies of H₂'s reaction with dangling bonds and of the H's loss, with zero-point terms, HSE06 was 0.35 eV off on average (16% of their size). That missed our marks, but beat predicting no change between like cases. The others' mean misses were: HISS 0.36 eV (17%), r²SCAN 0.39 eV (18%). At the Si and Ge of a channel, its barriers counted from H₂ in the gas were on average 0.33 eV too low (21%), and its energies to free an H atom 0.48 eV too high (18%). Some of the measured barriers count from H₂ dissolved in the oxide, which could move that first error by 0.1 eV (6%) either way. Those are all in Si, SiGe, SiC or SiO₂, and no other material's, passivant's or step's energy was checked. r²SCAN's anharmonic X–H stretches were on average 2.6% from 12 measured ones, some of them on free surfaces. That failed our check, as it did no better between like cases than predicting no change. Against 10 measured levels of dangling bonds at Si and SiC under SiO₂, HSE06 was 0.58 eV off on average (28% of the gap). That failed our check, as it did no better between like cases than predicting no change. On Si its +1/0 levels were on average 0.31 eV too low (28%), and its 0/−1 levels 0.13 eV too high (12%). On SiC those of a C adatom over a second-layer C, which may not be the measured centre, were 2.01 eV too high (62%). On the hollow site, which was tried afterwards, its +1/0 level was 0.43 eV too low (13%), and its 0/−1 level 0.92 eV too high (28%). Against 46 measured levels of main-group defects in bulk crystals, placed in the middle of such stacks' channels, HSE06 gave a value for 43, and was 0.13 eV off on average (7% of the gap). That missed our marks, but beat predicting no change between like cases. Against 24 measured levels of transition metals placed likewise, HSE06 was 0.18 eV off on average (13% of the gap). That passed our check. Against 9 measured levels in insulators, which are less surely assigned, HSE06 gave a value for 7, and was 0.54 eV off on average (8% of the insulator's calculated gap), mostly too low. That missed our marks, but beat predicting no change between like cases. Against 36 measured valence offsets at insulators, HSE06 was 0.73 eV off on average (36% of their size), mostly too low. That missed our marks, but beat predicting no change between like cases. HSE06's isotropic hyperfine couplings were a median of 22% from 9 measured ones. That missed our marks, but beat predicting no change between like cases. This stack's HSE06 barrier for holes from Al₀.₂₅Ga₀.₇₅N into amorphous Al₂O₃, at its (0001) face, is 0.77 eV (77%) under the median of 2 laboratories' measurements. This stack's HSE06 barrier for electrons from Al₀.₂₅Ga₀.₇₅N into amorphous Al₂O₃, at its (0001) face, is 0.64 eV (30%) under one laboratory's measurement. A 4×4 k-mesh moved r²SCAN's formation energies of seven defects by up to 0.03 eV (about 1%) in a stack on Si that is 12 Å wide, and a Si vacancy's by 0.18 eV (about 5%) in one of 11 Å. The search for forms had one round unless the method says two, and it can miss a lower one, above all in a glass. After one round, a harder search put some charge over 0.1 eV lower in r²SCAN in 18 of 70 random defects, by 0.55 eV on average (19% of those formation energies) and up to 1.3. After two, a third round did so in 8 of 50 others, by 0.47 eV on average (23% of those formation energies) and up to 1.0. A state with fewer than two unpaired electrons had our DFT code's light search for lower electronic states, and its standard one lowered none of 180 such states. In 139 defects, VASP's r²SCAN levels on the same structures differed by 0.02 eV on average (0.8% of the first layer's HSE06 gap). In 73 cases drawn at random, a wider search from another seed found a passivated form over 0.1 eV lower in r²SCAN for 21, by up to 3.44 eV (74% of its binding energy). In 69 cases, VASP's r²SCAN binding energy on the same structures differed by 0.03 eV on average (0.5%).", "notes": ["In HSE06's charge +4 the passivant has left the vacancy's neighbours, and bonds only to O164 and O177. That charge's energies and levels are those of the open vacancy with the passivant beside it.", "In HSE06's charge +3 the passivant has left the vacancy's neighbours, and bonds only to O164 and O177. That charge's energies and levels are those of the open vacancy with the passivant beside it.", "The lone interstitial: In HSE06's charge +1 it brings the new bonds Al173–O243 and O263–H286. In HSE06's charge −1 it brings the new bonds Al173–O243, Al192–O263 and Al252–H286.", "Bare: In r²SCAN charge +2 lies 0.22 eV lower, by its relaxation alone, once the defect has moved to a site nearby, which isn't counted here.", "Bare: No vacancy was annealed. An ionic glass can close up around an ionised one, so charge +2 may reach lower forms, which would raise its levels. In two bulk cells of amorphous IGZO, anneals gained 0.5 to 0.9 eV, though much of that may have been the glass's own ageing.", "Bare: The defect may have further levels in its own layer's wider gap, since a charge whose orbital lies in the bands of Al₀.₂₅Ga₀.₇₅N can't be kept on it here.", "With the passivant: In HSE06's charge +4 and +3 the stack has rebonded well beyond the defect, and an atom over 5 Å away has moved by over 1 Å. Its energy and levels include that rearrangement.", "With the passivant: The defect may have further levels in its own layer's wider gap, since a charge whose orbital lies in the bands of Al₀.₂₅Ga₀.₇₅N can't be kept on it here.", "With the passivant: In charge +4 it lies 1.9 Å into the amorphous Al₂O₃ from interface 1, the Ga face, (0001), of Al₀.₂₅Ga₀.₇₅N under Al₂O₃.", "With the passivant: In charge +3 it lies 1.9 Å into the amorphous Al₂O₃ from interface 1, the Ga face, (0001), of Al₀.₂₅Ga₀.₇₅N under Al₂O₃."], "conventions": "Edges, levels and orbitals count from each functional's own valence edge of Al₀.₂₅Ga₀.₇₅N, where that layer comes nearest to the bare defect, though a lone interstitial inside that layer counts from the edge at its own place. A built-in field makes that edge vary with depth, which moves any energy that changes the charge. A binding energy is what it takes to remove the passivant, and a reaction energy is negative where passivation gives energy off. An energy at an edge or at mid-gap has the Fermi level there in Al₀.₂₅Ga₀.₇₅N, and each defect in its lowest held charge. Atoms keep their numbers in the clean stack, added ones follow those, and z runs across the layers. Each near atom is at its periodic image nearest the defect, so a bond may cross the cell's edge. An IAO charge is an atom's charge in our DFT code's intrinsic atomic orbitals.", "band_edges_eV": {"HSE06": {"Al₀.₂₅Ga₀.₇₅N": {"valence": 0.0, "conduction": 3.71}, "amorphous Al₂O₃": {"valence": -0.29, "conduction": 5.15}}, "HISS": {"Al₀.₂₅Ga₀.₇₅N": {"valence": 0.0, "conduction": 4.6}, "amorphous Al₂O₃": {"valence": -0.5, "conduction": 6.0}}, "TASK": {"Al₀.₂₅Ga₀.₇₅N": {"valence": 0.0, "conduction": 3.67}, "amorphous Al₂O₃": {"valence": -0.14, "conduction": 5.98}}, "r²SCAN": {"Al₀.₂₅Ga₀.₇₅N": {"valence": 0.0, "conduction": 2.89}, "amorphous Al₂O₃": {"valence": -0.03, "conduction": 4.34}}, "G₀W₀ from HSE06, in the bulk crystal, on HSE06's scale, with no like correction to the defect's levels": {"known_error": "G₀W₀'s edges aren't shown to be better than the hybrids'. It has no vertex terms or vibrations, its gap of Si is 1.41 eV, or 26% over the 1.12 measured at room temperature, and a start from r²SCAN made seven crystals' gaps 6 to 15% narrower.", "Al₀.₂₅Ga₀.₇₅N": {"valence": -0.83, "conduction": 3.65}}}, "binding_energy_eV": {"against 2 free H atoms": {"with both in charge +2": {"HSE06": 5.2, "HISS": 5.31, "r²SCAN": 5.33}, "with both in charge +1": {"HSE06": 4.14, "HISS": 4.26, "r²SCAN": 4.25}, "with both in charge 0": {"HSE06": 4.54, "HISS": 4.82, "r²SCAN": 4.68}, "at the valence edge": {"HSE06": 7.7, "HISS": 8.68, "r²SCAN": 6.53}, "at mid-gap": {"HSE06": 5.2, "HISS": 5.31, "r²SCAN": 5.33}, "at the conduction edge": {"HSE06": 4.54, "HISS": 4.82, "r²SCAN": 4.68}}, "against 2 separate atoms of interstitial H, as found at one place 4.8 Å into the amorphous Al₂O₃": {"at mid-gap, where HSE06 gives that the charge +1": {"HSE06": -1.03, "r²SCAN": -0.52}, "at the conduction edge, where HSE06 gives that the charge −1": {"HSE06": 0.23, "r²SCAN": 0.7}}}, "reaction_energy_at_mid-gap_eV": {"exchanging atoms with H₂ molecules": {"HSE06": -0.67, "HISS": -0.79, "r²SCAN": -0.66}}, "effect on the gap of Al₀.₂₅Ga₀.₇₅N": {"bare, it has a deep level in the gap; with the passivant, it has a deep level in the gap, but in charge +4 the passivant has left the vacancy": ["HSE06", "HISS", "TASK", "r²SCAN"]}, "lowest_held_charges_as_the_Fermi_level_rises_through_that_gap": {"bare": {"HSE06": ["+2", "0"], "HISS": ["+2", "0"], "TASK": ["+2", "0"], "r²SCAN": ["+2", "+1", "0"]}, "passivated": {"HSE06": ["+4", "+2", "0"], "HISS": ["+4", "+2", "0"], "TASK": ["+4", "+2", "0"], "r²SCAN": ["+4", "+2", "0"]}}, "charge_transition_levels_eV": {"bare": {"+2/+1, which are never the lowest together in HSE06": {"HSE06": 2.33, "HISS": 2.83, "TASK": 1.84, "r²SCAN": 1.67}, "+2/0": {"HSE06": 2.31, "HISS": 2.82, "TASK": 1.8, "r²SCAN": 1.69}, "+1/0, which are never the lowest together in HSE06": {"HSE06": 2.29, "HISS": 2.82, "TASK": 1.77, "r²SCAN": 1.71}}, "passivated": {"+4/+2": {"HSE06": 1.25, "HISS": 1.68, "TASK": 0.57, "r²SCAN": 0.6}, "+2/+1, which are never the lowest together in HSE06": {"HSE06": 3.4, "HISS": 3.88, "TASK": 3.13, "r²SCAN": 2.75}, "+2/0": {"HSE06": 2.64, "HISS": 3.07, "TASK": 2.17, "r²SCAN": 2.02}, "+1/0, which are never the lowest together in HSE06": {"HSE06": 1.89, "HISS": 2.26, "TASK": 1.21, "r²SCAN": 1.29}}}, "agreement_of_the_functionals": {"spread_of_the_binding_energy_at_mid-gap": "0.13 eV, or 2% of HSE06's binding energy", "all_give_the_reaction_with_the_elements_one_sign": true}, "bare_at_mid-gap_in_HSE06": [{"charge": "+2", "net_spin_moment_mu_B": 0, "atoms": [{"atom": "Al211", "bonds_angstrom": {"O165": 1.707, "O164": 1.753, "O267": 1.778, "O232": 1.833}, "bond_angles_degrees": [94.3, 101.4, 103.7, 105.8, 113.2, 132.5], "iao_charge": 1.31, "iao_charge_in_the_clean_stack": 1.29}, {"atom": "Ga146", "bonds_angstrom": {"N128": 1.87, "N131": 1.874, "N132": 1.898}, "bond_angles_degrees": [116.3, 119.2, 120.3], "iao_charge": 0.93, "iao_charge_in_the_clean_stack": 0.94}, {"atom": "Al200", "bonds_angstrom": {"O278": 1.769, "O157": 1.824, "O162": 1.827, "O177": 1.872, "O232": 1.991}, "iao_charge": 1.33, "iao_charge_in_the_clean_stack": 1.29}], "distances_across_the_defect_angstrom": {"Al211–Al200": 3.42, "Al211–Ga146": 3.78, "Ga146–Al200": 3.86}, "largest_move_of_a_host_atom_angstrom": {"within 5 Å": 0.38, "beyond": 0.27}, "localised_orbitals": [{"eV": 3.45, "spin": "both", "filling": 0.0, "share_on_the_near_atoms": 0.59, "largest_shares": {"Ga146": 0.19, "N132": 0.08, "Al211": 0.05, "O164": 0.04}}], "included_correction_for_periodic_images_eV": 0.54}], "passivated_in_HSE06": [{"charge": "+4", "net_spin_moment_mu_B": 0, "atoms": [{"atom": "H286", "bonds_angstrom": {"O164": 0.967}, "iao_charge": 0.38}, {"atom": "H287", "bonds_angstrom": {"O177": 0.972}, "iao_charge": 0.38}, {"atom": "Al211", "bonds_angstrom": {"O165": 1.769, "O232": 1.838, "O267": 1.868, "O185": 1.879, "O176": 1.922}, "iao_charge": 1.34, "iao_charge_in_the_clean_stack": 1.29}, {"atom": "Ga146", "bonds_angstrom": {"N128": 1.875, "N131": 1.879, "N132": 1.889}, "bond_angles_degrees": [114.9, 119.6, 121.6], "iao_charge": 0.94, "iao_charge_in_the_clean_stack": 0.94}, {"atom": "Al200", "bonds_angstrom": {"O232": 1.743, "O162": 1.754, "O278": 1.76, "O157": 1.773}, "bond_angles_degrees": [91.5, 109.5, 111.5, 111.9, 112.9, 116.8], "iao_charge": 1.36, "iao_charge_in_the_clean_stack": 1.29}, {"atom": "O164", "bonds_angstrom": {"H286": 0.967, "Al189": 1.889, "Ga149": 1.998}, "bond_angles_degrees": [100.1, 103.4, 149.9], "iao_charge": -0.72, "iao_charge_in_the_clean_stack": -0.84}, {"atom": "Al173", "bonds_angstrom": {"O201": 1.801, "O221": 1.811, "O265": 1.816, "O172": 1.835}, "bond_angles_degrees": [100.0, 100.5, 101.7, 105.4, 114.4, 130.6], "iao_charge": 1.33, "iao_charge_in_the_clean_stack": 1.31}, {"atom": "O263", "bonds_angstrom": {"Al248": 1.745, "Al252": 1.764}, "bond_angles_degrees": [148.8], "iao_charge": -0.91, "iao_charge_in_the_clean_stack": -0.89}], "distances_across_the_defect_angstrom": {"Al211–Al200": 3.43, "Ga146–Al200": 3.78, "Al211–Ga146": 4.74}, "new_bonds_angstrom": {"O164–H286": 0.97, "O176–Al211": 1.92, "O177–H287": 0.97, "O185–Al211": 1.88, "Al204–O266": 1.8, "O212–Al228": 2.03, "O217–Al262": 1.88}, "broken_bonds_angstrom": {"O164–Al211": 3.23, "Al173–O263": 2.6, "O176–Al275": 2.4, "O177–Al200": 2.78, "O185–Al262": 2.82, "Al204–O232": 3.6, "Al244–O266": 2.8}, "largest_move_of_a_host_atom_angstrom": {"within 5 Å": 1.44, "beyond": 1.14}, "included_correction_for_periodic_images_eV": 1.97}, {"charge": "+3", "net_spin_moment_mu_B": 1, "atoms": [{"atom": "H286", "bonds_angstrom": {"O164": 0.975}, "iao_charge": 0.36}, {"atom": "H287", "bonds_angstrom": {"O177": 0.97}, "iao_charge": 0.38}, {"atom": "Al211", "bonds_angstrom": {"O165": 1.771, "O232": 1.828, "O267": 1.867, "O176": 1.901, "O185": 1.909}, "iao_charge": 1.33, "iao_charge_in_the_clean_stack": 1.29}, {"atom": "Ga146", "bonds_angstrom": {"N128": 1.964, "N131": 1.979, "N132": 1.995}, "bond_angles_degrees": [106.3, 110.4, 112.6], "iao_charge": 0.57, "iao_charge_in_the_clean_stack": 0.94}, {"atom": "Al200", "bonds_angstrom": {"O232": 1.748, "O162": 1.757, "O278": 1.774, "O157": 1.778}, "bond_angles_degrees": [90.7, 106.6, 109.3, 110.8, 111.7, 122.8], "iao_charge": 1.34, "iao_charge_in_the_clean_stack": 1.29}, {"atom": "O164", "bonds_angstrom": {"H286": 0.975, "Al189": 1.859, "Ga149": 2.003}, "bond_angles_degrees": [98.8, 108.4, 152.7], "iao_charge": -0.72, "iao_charge_in_the_clean_stack": -0.84}, {"atom": "Al173", "bonds_angstrom": {"O201": 1.796, "O221": 1.811, "O265": 1.816, "O172": 1.836}, "bond_angles_degrees": [100.2, 100.6, 101.6, 105.1, 114.9, 130.3], "iao_charge": 1.32, "iao_charge_in_the_clean_stack": 1.31}, {"atom": "O263", "bonds_angstrom": {"Al248": 1.744, "Al252": 1.765}, "bond_angles_degrees": [149.1], "iao_charge": -0.92, "iao_charge_in_the_clean_stack": -0.89}], "distances_across_the_defect_angstrom": {"Ga146–Al200": 3.43, "Al211–Al200": 3.45, "Al211–Ga146": 4.43}, "new_bonds_angstrom": {"O164–H286": 0.98, "O176–Al211": 1.9, "O177–H287": 0.97, "O185–Al211": 1.91, "Al204–O266": 1.8, "O217–Al262": 1.89}, "broken_bonds_angstrom": {"O164–Al211": 3.24, "Al173–O263": 2.61, "O176–Al275": 2.46, "O177–Al200": 2.76, "O185–Al262": 2.75, "Al204–O232": 3.53, "Al244–O266": 2.77}, "largest_move_of_a_host_atom_angstrom": {"within 5 Å": 1.47, "beyond": 1.15}, "hirshfeld_spins": {"Ga146": 0.43, "N132": 0.08, "N131": 0.07}, "hyperfine_couplings_MHz": [{"atom": "Ga146", "isotope": "Ga-69", "isotropic": 2410.5, "principal_values": [2308.9, 2311.1, 2611.4]}, {"atom": "N132", "isotope": "N-14", "isotropic": 36.5, "principal_values": [32.4, 32.6, 44.5]}, {"atom": "N131", "isotope": "N-14", "isotropic": 33.3, "principal_values": [29.5, 29.6, 40.9]}, {"atom": "O164", "isotope": "O-17", "isotropic": -25.3, "principal_values": [-36.1, -20.0, -19.8]}], "localised_orbitals": [{"eV": 1.51, "spin": "up", "filling": 1.0, "share_on_the_near_atoms": 0.79, "largest_shares": {"Ga146": 0.36, "H286": 0.13, "N132": 0.09, "N131": 0.08}}, {"eV": 3.38, "spin": "down", "filling": 0.0, "share_on_the_near_atoms": 0.56, "largest_shares": {"Ga146": 0.23, "H286": 0.09, "N132": 0.06, "N131": 0.05}}], "included_correction_for_periodic_images_eV": 1.03}, {"charge": "+2", "net_spin_moment_mu_B": 0, "atoms": [{"atom": "H286", "bonds_angstrom": {"Ga146": 1.689}, "iao_charge": -0.2}, {"atom": "H287", "bonds_angstrom": {"O164": 0.975}, "iao_charge": 0.39}, {"atom": "Al211", "bonds_angstrom": {"O165": 1.721, "O232": 1.831, "O267": 1.847, "O164": 1.85}, "bond_angles_degrees": [86.9, 93.8, 99.4, 106.9, 110.2, 141.8], "iao_charge": 1.27, "iao_charge_in_the_clean_stack": 1.29}, {"atom": "Ga146", "bonds_angstrom": {"H286": 1.689, "N128": 1.921, "N132": 1.937, "N131": 1.945}, "bond_angles_degrees": [94.8, 107.6, 108.2, 113.2, 115.2, 117.6], "iao_charge": 0.79, "iao_charge_in_the_clean_stack": 0.94}, {"atom": "Al200", "bonds_angstrom": {"O278": 1.785, "O162": 1.834, "O157": 1.837, "O177": 1.88, "O232": 1.983}, "iao_charge": 1.31, "iao_charge_in_the_clean_stack": 1.29}, {"atom": "Ga149", "bonds_angstrom": {"N134": 1.891, "N131": 1.897, "N133": 1.907}, "bond_angles_degrees": [114.6, 115.4, 116.0], "iao_charge": 0.94, "iao_charge_in_the_clean_stack": 0.94}, {"atom": "O164", "bonds_angstrom": {"H287": 0.975, "Al211": 1.85, "Al189": 1.97}, "bond_angles_degrees": [86.8, 104.8, 117.0], "iao_charge": -0.73, "iao_charge_in_the_clean_stack": -0.84}], "distances_across_the_defect_angstrom": {"Al211–Al200": 3.21, "Al211–Ga146": 3.32, "Ga146–Al200": 3.53}, "new_bonds_angstrom": {"Ga146–H286": 1.69, "O164–H287": 0.97}, "broken_bonds_angstrom": {"Ga149–O164": 2.42}, "largest_move_of_a_host_atom_angstrom": {"within 5 Å": 0.35, "beyond": 0.12}, "included_correction_for_periodic_images_eV": 0.51, "near_atoms_angstrom": {"H286": [-0.36, 0.17, -0.75], "Al211": [1.19, 0.69, 0.31], "H287": [1.03, -1.64, -0.43], "O232": [-0.12, 1.54, 1.27], "O164": [1.73, -0.99, -0.25], "O177": [-1.92, -0.16, 1.47], "Al200": [-1.93, 1.43, 0.47], "Ga146": [-0.55, -0.11, -2.4], "O246": [0.42, -1.17, 2.21], "Al255": [-0.57, 0.24, 2.66], "O165": [2.03, 1.91, -0.57], "O267": [2.49, 0.56, 1.62], "Al189": [2.25, -1.32, 1.62], "O157": [-3.1, 0.51, -0.61], "Al214": [-3.07, -0.95, 0.41], "N131": [0.76, -1.44, -2.95], "N132": [-0.14, 1.71, -2.92], "O162": [-1.79, 2.93, -0.58], "Ga149": [2.55, -0.98, -2.53], "O185": [0.88, 1.18, 3.55], "N128": [-2.27, -0.7, -3.02], "O261": [1.94, -3.07, 1.73], "Al253": [0.39, -2.9, 2.87], "O278": [-2.91, 2.4, 1.59], "N134": [3.02, 0.8, -2.95], "O233": [2.67, -1.29, 3.46], "N133": [3.86, -2.31, -2.93]}}, {"charge": "+1", "net_spin_moment_mu_B": 1, "atoms": [{"atom": "H286", "bonds_angstrom": {"Ga146": 1.683}, "iao_charge": -0.21}, {"atom": "H287", "bonds_angstrom": {"O164": 0.967}, "iao_charge": 0.4}, {"atom": "Al211", "bonds_angstrom": {"O165": 1.716, "O164": 1.763, "O232": 1.813, "O267": 1.838}, "bond_angles_degrees": [87.7, 96.2, 98.7, 110.6, 122.1, 125.9], "iao_charge": 1.29, "iao_charge_in_the_clean_stack": 1.29}, {"atom": "Ga146", "bonds_angstrom": {"H286": 1.683, "N128": 1.933, "N131": 1.936, "N132": 1.943}, "bond_angles_degrees": [92.2, 108.7, 112.9, 113.3, 114.0, 115.1], "iao_charge": 0.78, "iao_charge_in_the_clean_stack": 0.94}, {"atom": "Al200", "bonds_angstrom": {"O278": 1.803, "O157": 1.838, "O162": 1.839, "O177": 1.879, "O232": 1.989}, "iao_charge": 1.29, "iao_charge_in_the_clean_stack": 1.29}, {"atom": "Ga149", "bonds_angstrom": {"N134": 1.985, "N133": 2.002, "N131": 2.009}, "bond_angles_degrees": [105.5, 108.8, 112.5], "iao_charge": 0.59, "iao_charge_in_the_clean_stack": 0.94}, {"atom": "O164", "bonds_angstrom": {"H287": 0.967, "Al211": 1.763, "Al189": 1.851}, "bond_angles_degrees": [94.5, 115.6, 131.3], "iao_charge": -0.75, "iao_charge_in_the_clean_stack": -0.84}], "distances_across_the_defect_angstrom": {"Al211–Al200": 3.15, "Al211–Ga146": 3.36, "Ga146–Al200": 3.5}, "new_bonds_angstrom": {"Ga146–H286": 1.68, "O164–H287": 0.97}, "broken_bonds_angstrom": {"Ga149–O164": 2.7}, "largest_move_of_a_host_atom_angstrom": {"within 5 Å": 0.73, "beyond": 0.11}, "hirshfeld_spins": {"Ga149": 0.44, "N133": 0.09, "N134": 0.07}, "hyperfine_couplings_MHz": [{"atom": "Ga149", "isotope": "Ga-69", "isotropic": 3449.3, "principal_values": [3355.3, 3359.5, 3633.2]}, {"atom": "O164", "isotope": "O-17", "isotropic": -78.5, "principal_values": [-93.4, -71.2, -71.0]}, {"atom": "N133", "isotope": "N-14", "isotropic": 49.6, "principal_values": [45.2, 45.4, 58.0]}, {"atom": "N134", "isotope": "N-14", "isotropic": 42.0, "principal_values": [38.4, 38.5, 49.0]}], "localised_orbitals": [{"eV": 2.54, "spin": "up", "filling": 1.0, "share_on_the_near_atoms": 0.59, "largest_shares": {"Ga149": 0.42, "N133": 0.1, "N134": 0.08, "O164": 0.07}}], "included_correction_for_periodic_images_eV": 0.13}, {"charge": "0", "net_spin_moment_mu_B": 0, "atoms": [{"atom": "H286", "bonds_angstrom": {"Al211": 1.694, "Al189": 1.816}, "bond_angles_degrees": [88.0], "iao_charge": -0.25}, {"atom": "H287", "bonds_angstrom": {"Ga146": 1.666, "Al211": 1.938}, "bond_angles_degrees": [131.0], "iao_charge": -0.19}, {"atom": "Al211", "bonds_angstrom": {"H286": 1.694, "O165": 1.753, "O164": 1.843, "O232": 1.926, "H287": 1.938, "O267": 1.978}, "iao_charge": 1.14, "iao_charge_in_the_clean_stack": 1.29}, {"atom": "Ga146", "bonds_angstrom": {"H287": 1.666, "N131": 1.934, "N128": 1.941, "N132": 1.956}, "bond_angles_degrees": [95.4, 107.4, 109.2, 111.3, 115.1, 118.5], "iao_charge": 0.8, "iao_charge_in_the_clean_stack": 0.94}, {"atom": "Al200", "bonds_angstrom": {"O278": 1.794, "O162": 1.848, "O157": 1.851, "O232": 1.873, "O177": 1.942}, "iao_charge": 1.3, "iao_charge_in_the_clean_stack": 1.29}, {"atom": "Al189", "bonds_angstrom": {"O261": 1.763, "O234": 1.794, "H286": 1.816, "O164": 1.855, "O233": 1.907, "O267": 1.989}, "iao_charge": 1.23, "iao_charge_in_the_clean_stack": 1.25}, {"atom": "O246", "bonds_angstrom": {"Al255": 1.758, "Al203": 1.851, "Al253": 1.858}, "bond_angles_degrees": [91.8, 126.0, 139.1], "iao_charge": -0.9, "iao_charge_in_the_clean_stack": -0.88}, {"atom": "Al203", "bonds_angstrom": {"O246": 1.851, "O250": 1.858, "O268": 1.859, "O237": 1.901, "O233": 2.072}, "iao_charge": 1.33, "iao_charge_in_the_clean_stack": 1.33}], "distances_across_the_defect_angstrom": {"Al211–Al200": 3.15, "Al211–Ga146": 3.28, "Ga146–Al200": 3.5}, "new_bonds_angstrom": {"Ga146–H287": 1.67, "Al189–H286": 1.82, "Al203–O246": 1.85, "Al211–H286": 1.69, "Al211–H287": 1.94}, "broken_bonds_angstrom": {"Al189–O246": 3.14, "Al203–O260": 2.7}, "largest_move_of_a_host_atom_angstrom": {"within 5 Å": 1.43, "beyond": 0.22}, "included_correction_for_periodic_images_eV": 0.0}], "higher_forms_with_the_passivant": {"charge +4": {"r²SCAN": [{"eV_higher": 0.08, "net_spin_moment_mu_B": 0, "new_bonds_angstrom": {"O164–H286": 0.97, "O176–Al211": 1.91, "O177–H287": 0.99, "O185–Al211": 1.91, "Al204–O266": 1.8, "O212–Al228": 2.04, "O217–Al262": 1.89}, "broken_bonds_angstrom": {"O164–Al211": 3.24, "Al173–O263": 2.62, "O176–Al275": 2.41, "O177–Al200": 2.81, "O185–Al262": 2.77, "Al204–O232": 3.57, "Al244–O266": 2.77}}, {"eV_higher": 0.57, "net_spin_moment_mu_B": 0, "new_bonds_angstrom": {"O164–H286": 0.97, "O177–H287": 0.98, "Al204–O266": 1.91, "O212–Al228": 2.01}, "broken_bonds_angstrom": {"Ga149–O164": 2.48, "O177–Al200": 2.73, "Al204–O232": 3.46, "Al244–O266": 2.7}}, {"eV_higher": 1.03, "net_spin_moment_mu_B": 0, "new_bonds_angstrom": {"O162–H287": 0.97, "O177–H286": 0.97, "Al204–O266": 1.93, "O212–Al228": 1.95, "Al214–O238": 2.05, "O217–Al262": 2.27}, "broken_bonds_angstrom": {"Al204–O232": 3.49, "O238–Al279": 2.35, "Al244–O266": 2.63}}, {"eV_higher": 2.09, "net_spin_moment_mu_B": 0, "new_bonds_angstrom": {"O156–H287": 0.97, "O162–H286": 0.97, "O212–Al228": 1.94, "Al214–O238": 2.09}}]}, "charge +2": {"HSE06": [{"eV_higher": 0.42, "net_spin_moment_mu_B": 0, "new_bonds_angstrom": {"Ga146–H287": 1.69, "O246–H286": 0.97}}, {"eV_higher": 0.53, "net_spin_moment_mu_B": 0, "new_bonds_angstrom": {"Ga146–H287": 1.7, "O177–H286": 0.99, "Al214–O238": 2.23}}], "r²SCAN": [{"eV_higher": 0.42, "net_spin_moment_mu_B": 0, "new_bonds_angstrom": {"Ga146–H287": 1.69, "O246–H286": 0.98}}, {"eV_higher": 0.48, "net_spin_moment_mu_B": 0, "new_bonds_angstrom": {"Ga146–H287": 1.69, "O177–H286": 1.0, "Al214–O238": 2.13}}, {"eV_higher": 0.8, "net_spin_moment_mu_B": 0, "new_bonds_angstrom": {"Ga146–H287": 1.69, "O177–H286": 0.97, "Al214–O238": 2.1}}, {"eV_higher": 0.84, "net_spin_moment_mu_B": 0, "new_bonds_angstrom": {"Ga146–H287": 1.68, "O177–H286": 0.98, "Al211–H287": 1.86, "O212–Al228": 2.03}, "broken_bonds_angstrom": {"O177–Al200": 2.57}}, {"eV_higher": 0.98, "net_spin_moment_mu_B": 0, "new_bonds_angstrom": {"Ga146–H287": 1.68, "Al211–H287": 1.89, "O212–Al228": 2.03, "Al214–O238": 2.06, "O232–H286": 1.0}, "broken_bonds_angstrom": {"Al200–O232": 2.77}}, {"eV_higher": 1.01, "net_spin_moment_mu_B": 0, "new_bonds_angstrom": {"H286–H287": 0.77}}, {"eV_higher": 1.45, "net_spin_moment_mu_B": 0, "new_bonds_angstrom": {"O157–H287": 0.97, "O164–H286": 0.98, "Al214–O238": 2.0}, "broken_bonds_angstrom": {"Ga149–O164": 2.38}}, {"eV_higher": 1.68, "net_spin_moment_mu_B": 0, "new_bonds_angstrom": {"Ga146–Al211": 2.55, "O157–H286": 0.97, "O165–H287": 0.97, "Al214–O238": 1.98}, "broken_bonds_angstrom": {"O165–Al275": 2.33, "Al211–O267": 2.72}}, {"eV_higher": 1.92, "net_spin_moment_mu_B": 0, "new_bonds_angstrom": {"Ga146–Al211": 2.54, "O162–H287": 0.98, "O165–H286": 0.97, "Al211–O246": 2.04, "O212–Al228": 1.9}, "broken_bonds_angstrom": {"Al211–O267": 2.8}}, {"eV_higher": 2.1, "net_spin_moment_mu_B": 0, "new_bonds_angstrom": {"Ga146–Al211": 2.77, "O164–H287": 0.98, "O177–H286": 0.98, "O212–Al228": 2.05}, "broken_bonds_angstrom": {"Ga149–O164": 2.35, "O177–Al200": 2.6}}, {"eV_higher": 2.44, "net_spin_moment_mu_B": 0, "new_bonds_angstrom": {"Ga146–Al200": 2.84, "O164–H286": 0.99, "O176–Al211": 1.82, "O177–H287": 0.97, "Al204–O266": 1.82}, "broken_bonds_angstrom": {"O164–Al211": 3.22, "Al173–O263": 2.58, "O176–Al275": 2.7, "O177–Al200": 2.53, "Al204–O232": 3.21, "Al244–O266": 2.56, "O267–Al275": 2.47}}]}, "charge +1": {"HSE06": [{"eV_higher": 0.51, "net_spin_moment_mu_B": 1, "new_bonds_angstrom": {"H286–H287": 0.75}}], "r²SCAN": [{"eV_higher": 0.44, "net_spin_moment_mu_B": 1, "new_bonds_angstrom": {"H286–H287": 0.75}}, {"eV_higher": 0.68, "net_spin_moment_mu_B": 1, "new_bonds_angstrom": {"Ga146–H286": 1.66}}, {"eV_higher": 0.89, "net_spin_moment_mu_B": 1, "new_bonds_angstrom": {"Ga146–H287": 1.66, "Al211–H286": 1.81}}]}, "charge 0": {"HSE06": [{"eV_higher": 0.39, "net_spin_moment_mu_B": 0, "new_bonds_angstrom": {"Ga146–H286": 1.64, "Ga149–H287": 1.53}, "broken_bonds_angstrom": {"Ga149–O164": 2.77}}], "r²SCAN": [{"eV_higher": 0.34, "net_spin_moment_mu_B": 0, "new_bonds_angstrom": {"Ga146–H286": 1.63, "Ga149–H287": 1.53}, "broken_bonds_angstrom": {"Ga149–O164": 2.73}}, {"eV_higher": 0.49, "net_spin_moment_mu_B": 0, "new_bonds_angstrom": {"Ga146–H286": 1.66, "Al211–H286": 1.93, "O212–Al228": 2.06, "Al214–H287": 1.91, "Al279–H287": 1.65}}, {"eV_higher": 0.62, "net_spin_moment_mu_B": 0, "new_bonds_angstrom": {"Ga146–H287": 1.54, "Al200–H286": 1.78, "Al211–H286": 1.68}}, {"eV_higher": 0.79, "net_spin_moment_mu_B": 0, "new_bonds_angstrom": {"Ga146–H287": 1.68, "Al203–O246": 1.92, "Al211–H287": 1.89, "Al253–H286": 1.87, "Al279–H286": 1.73}, "broken_bonds_angstrom": {"Al189–O246": 3.01, "Al203–O260": 2.65, "O237–Al240": 2.53}}, {"eV_higher": 0.92, "net_spin_moment_mu_B": 0, "new_bonds_angstrom": {"Ga146–Al211": 2.76, "H286–H287": 0.75}}, {"eV_higher": 1.39, "net_spin_moment_mu_B": 0, "new_bonds_angstrom": {"Ga146–Al211": 2.61, "O164–H287": 0.98, "Al189–H286": 1.8, "Al203–O246": 1.89, "Al211–H286": 1.66}, "broken_bonds_angstrom": {"Al189–O246": 3.06, "Al203–O260": 2.62, "Al211–O267": 2.7}}]}}, "charges_tried_and_not_held_with_the_passivant": {"r²SCAN": {"−1": "an electron lay in the stack's own empty states, wholly or in part"}}, "run_times": ["r²SCAN relaxation in our DFT code, 84 runs (284 to 286 atoms): 55 to 1,652 s each on 16 vCPUs (AMD EPYC, AMD EPYC 9755, Intel Xeon, Intel Xeon 6975P-C).", "search of the defect's forms with the learned potential PET-MAD, 6 runs (284 to 286 atoms): 166 to 564 s each on 16 vCPUs (AMD EPYC, Intel Xeon).", "r²SCAN single point with a search for lower states in our DFT code, 10 runs (284 to 286 atoms): 111 to 396 s each on 16 vCPUs (AMD EPYC, Intel Xeon).", "r²SCAN rough single points on the proposed forms in our DFT code, 14 runs (284 to 286 atoms): 82 to 348 s each on 16 vCPUs (AMD EPYC, AMD EPYC 9755, Intel Xeon, Intel Xeon 6975P-C, Intel Xeon Platinum 8488C).", "relaxations with a learned potential, and not DFT, 19 runs (284 to 286 atoms): 7 to 28 s each on one shared H100.", "HSE06 relaxation in our DFT code, 4 runs (285 to 286 atoms): 322 to 441 s each on 16 vCPUs (AMD EPYC, Intel Xeon).", "HSE06 single point with a search for lower states in our DFT code, 4 runs (284 to 285 atoms): 33 to 48 s each on one H200.", "HSE06 relaxation in our DFT code, 3 runs (284 atoms): 13 to 21 s each on one H200.", "r²SCAN relaxation in our DFT code, 17 runs (286 atoms): 9 to 31 s each on one H100.", "r²SCAN single point with a search for lower states in our DFT code, 6 runs (286 atoms): 12 to 19 s each on one H100.", "HSE06 relaxation in our DFT code, 10 runs (286 atoms): 12 to 67 s each on one H100.", "HSE06 single point with a search for lower states in our DFT code, 8 runs (286 atoms): 608 to 2,059 s each on 32 vCPUs (AMD EPYC, Intel Xeon).", "HSE06 single point with a search for lower states in our DFT code, 2 runs (286 atoms): 35 to 54 s each on one H100.", "HISS single point with a search for lower states in our DFT code, 4 runs (284 to 285 atoms): 49 to 76 s each on one H200.", "TASK single point with a search for lower states in our DFT code, 7 runs (284 to 286 atoms): 140 to 397 s each on 16 vCPUs (AMD EPYC, Intel Xeon).", "HISS single point with a search for lower states in our DFT code, 3 runs (286 atoms): 1,183 to 1,827 s each on 32 vCPUs (Intel Xeon).", "HISS single point with a search for lower states in our DFT code, 2 runs (286 atoms): 50 to 65 s each on one H100.", "TASK single point with a search for lower states in our DFT code, 2 runs (286 atoms): 12 to 15 s each on one H100.", "HSE06 relaxation in our DFT code (286 atoms): 779 s on 32 vCPUs (Intel Xeon)."]}